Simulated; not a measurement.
{"formula": "BaCa2Al", "space_group": "P4/mmm", "property": "magnetic ground state among collinear orders", "method": {"name": "r²SCAN", "program": "dft", "known_error": "On metals with no moment on V to Ni or in an f shell in our tests, it told rightly whether a magnet has a net moment or is an antiferromagnet in 4 of 7, gave moments to 7 of 18 that have no magnetic order, and made weak magnets' moments several times too large. Its competing phases and elements may have used any of our builds. Put on one zero, their energies agreed within 0.13 meV per atom in nine of ten, but about one magnetic run in fifty ended in another state."}, "notes": ["The moments are spins alone, and a site's is that within a sphere whose radius is about 0.4 of its atom's shortest bond."], "caution": "Some of these results are doubtful; see the notes after them.", "values": {"magnetic_order": "antiferromagnetic", "kind_of_order_is_decided_in_this_method": true, "net_moment_μB_per_formula_unit": 0.0, "site_moments_μB": {"Ba": [0.12, -0.12]}}, "structure": {"cell": {"a": 3.835, "c": 10.488}, "sites": [["Ba", "1a", 0, 0, 0], ["Ca", "2h", 0.5, 0.5, 0.3278], ["Al", "1b", 0, 0, 0.5]], "relaxed_in": "r²SCAN", "starting_structure": "a calculated one from the Alexandria database"}, "ground_state": {"method": "r²SCAN", "program": "dft", "energy_above_hull_meV_per_atom": 85}, "notes_on_the_results": {"notes": ["By their coarse meshes of k-points, the list's energies can be several meV off.", "Spins are parallel out to 8.58 Å, and opposed in all of the Ba–Ba pairs at 10.49 Å and in none at 10.85 Å. The spins form alternating (001) layers, 10.5 Å apart. DFT often gives a metal weak moments that the real one lacks, so this one's may not be real.", "This is the lowest state found from seven collinear starts. The list's distances and energies, per Ba, are from rougher runs with fewer k-points, on the structure relaxed from parallel spins. With the two compared states relaxed and with the full k-points, this state lies 32 meV per Ba below parallel spins. Most of the moment lies outside the spheres of the atoms that count as magnetic, so these energies aren't couplings between those atoms' spins."]}}